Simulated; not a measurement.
{"property": "core-level binding energies and their shifts (XPS)", "surface": "bare Ru(0001)", "species": "SiHCl3 (trichlorosilane), after a reaction on the surface. It is split into Cl2Si (bonded to the surface's Ru), H (bonded to the surface's Ru) and Cl (bonded to the surface's Ru). Within the adsorbate 1 Si–H and 1 Si–Cl bonds opened.", "structure_from": "r²SCAN+rVV10 in our DFT code relaxed it, after a search with a learned potential. That search was for the whole adsorbate and met this product on the way, so other products may lie lower, and the barrier to it wasn't calculated. In that functional it lies at -3.80 eV from the clean slab and the free adsorbate.", "series": ["Core levels of the products of the adsorption of the chlorosilanes on bare Ru(0001), changing the number of Cl", "Core levels of the products of the adsorption of SiHCl3 on the close-packed faces of bare metals, changing the metal", "Core levels of the products of the adsorption of SiHCl3 on the metals, nitrides and oxides that meet in selective deposition, changing the surface", "Core levels of the products of the adsorption of SiHCl3 on Ru(0001), changing how the surface is ended"], "slab": "The slab was cut from the bulk crystal, with 4 atomic layers. The lowest 2 are held at the bulk's places. Here its cell has 64 Ru, Si, H and 3 Cl in all, on 1.01 nm², which makes 0.99 of the added species per nm².", "definition": "A binding energy is the energy that takes one electron out of that atom's core shell, with the other electrons relaxed and the nuclei held, as in the main line of an X-ray photoelectron spectrum (XPS). It counts from the Fermi level. For a shift from a gas, the clean face's work function is added. A shift is this line less the other, so that a positive one is a higher binding energy. Its initial-state part is the change in the depth of the shell's Kohn–Sham level without a hole, and its final-state part is the rest, which is negative where the hole is better screened. Satellites, multiplets and vibrations are left out.", "method": "Plane-wave PAW DFT in VASP 6.6.1, in r²SCAN, RPBE and PBEsol, all on that one structure, with a cutoff of 450 eV, real-space projectors, Gaussian smearing of 0.15 eV, a shifted 3×3 mesh, and the Coulomb kernel cut off across the vacuum. The PAW files are Ru, Si_GW, H and Cl_GW. Each energy is the difference of two self-consistent total energies, with and without the hole (ΔSCF). The hole is spherical and has no spin, and the rest of the core is frozen. The runs have no spin. The electron goes to the Fermi level. Our own classical correction, for a charge and its mirror image with the calculated dipole, takes out the repulsion of the hole's periodic images. Charges are Bader's, from critic2, and count the hole's own. They're only a rough guide to a shift, since a hole makes its atom's basin swell, and the border between two atoms of one element moves easily. So a species' gain of Bader electrons overstates what the hole draws from the slab, most of all where its atom is bonded to the surface. A bond here is a distance within about 0.4 Å of the sum of two covalent radii. For H that is 0.3 Å, so a line's fragment may be named without an H that bridges to the surface.", "scale": "The calculation gives only differences, so each functional is made to match one measured line of each element, which no shift depends on: Si 2p3/2 at 107.1 eV in SiH4 gas (our estimate from the 107.3 eV that Ozaki et al., 2016 give for Si 2p, which we take for the doublet's centre); Cl 2p3/2 at 207.39 eV in HCl gas (as given by Beach, 1985); Ru 3d5/2 at 280 eV from the Fermi level in ruthenium (as given by the X-Ray Data Booklet).", "known_errors": "Our lab check was on faces of metals, clean and with atoms or small molecules. r²SCAN missed 19 measured shifts of the substrate's own top atoms by 0.07 eV on average, or 20% of their mean size (RPBE by 0.06 eV and PBEsol by 0.06 eV), and by 0.1 at most, and had the right sign in 15 of the 15 of 0.2 eV or more. It missed 34 binding energies by 0.20 eV on average, or 0.05% (RPBE by 0.26 eV and PBEsol by 0.27 eV), and by 0.7 at most. In a change of those from one species or surface to another it missed by 0.29 eV, or 23% of the changes' mean size. That met our own marks. It had no case like this one, with such a species on this sort of substrate, so these values' errors may be larger. On the molecules by which we chose the PAW files, r²SCAN's shifts differed on average from those of all-electron PySCF, whose whole core relaxes, by 0.18 eV for Si (7%; 6 molecules; 0.11 eV in the final-state part alone), 0.09 eV for Cl (3%; 7 molecules; 0.03 eV in the final-state part alone) and 0.34 eV for Ru (5%; 3 molecules; 0.07 eV in the final-state part alone). In tests on Al, Cu or Ru, a line moved by 0.02 eV on average and 0.07 at most with the holes twice as far apart, at the same coverage (6 holes, in PBEsol); by 0.01 eV on average and 0.02 at most with a finer k-mesh (6 holes, in PBEsol); by 0.04 eV on average and 0.14 at most with a cutoff of 600 eV and exact projectors (6 holes, in r²SCAN). At the top of a tall species the holes' distance moved one by 0.11 eV. No thicker slab of a metal was tested. No shift of a surface species from a free molecule was checked against measurements, and such a one also has the error of the face's vacuum level. The lines are for this coverage, and include the field of the species in the other cells. In three PBEsol tests outside metals, a quarter of the coverage moved a line by 0.14 to 0.37 eV, or 14 to 27% of the species' change to the vacuum level. A line also depends on its structure: bonds 0.02 Å shorter moved one molecule's Hf 4f by 0.22 eV.", "not_calculated": "The lines of 1 further sort of atom in or beside the species.", "substrate": {"about": "Its own lines are of a hole in a supercell of 96 atoms of the bulk crystal, at the slab's calculated lattice. The scales' crystals have lattices of their own, so even a pure metal's line can differ a little from the one that sets its scale.", "binding_energy_eV": {"Ru 3d5/2": {"r²SCAN": 279.99, "RPBE": 280.0, "PBEsol": 279.99}}, "clean_face's_work_function_eV": {"r²SCAN": 5.05, "RPBE": 4.87, "PBEsol": 5.17}, "work_function_with_the_species_in_r²SCAN_eV": 5.17}, "lines": [{"line": "Si 2p3/2", "atom": "Si1", "which_is": "Si in Cl2Si, bonded to 2 Cl, and to 3 Ru of the surface", "atoms_like_it_with_itself": 1, "bond_lengths_ang": {"Cl": [2.06, 2.21], "surface Ru": [2.31, 2.34, 2.91]}, "height_over_the_clean_face's_outermost_heavy_atom_ang": 1.9, "binding_energy_eV": {"r²SCAN": 100.14, "RPBE": 100.14, "PBEsol": 100.22}, "shifts": [{"from": "free SiHCl3's Si bonded to H and 3 Cl", "eV": {"r²SCAN": -4.36, "RPBE": -4.31, "PBEsol": -3.99}, "initial-state_part_in_r²SCAN_eV": -0.93, "final-state_part_in_r²SCAN_eV": -3.43}], "in_r²SCAN": {"bader_charge_without_and_with_the_hole_e": [1.62, 0.74], "species'_gain_of_bader_electrons_with_the_hole": 1.47, "correction_for_the_hole's_images_already_included_eV": 0.0}}, {"line": "Cl 2p3/2", "atom": "Cl2", "which_is": "Cl, bonded to 3 Ru of the surface", "atoms_like_it_with_itself": 1, "bond_lengths_ang": {"surface Ru": [2.46, 2.48, 2.48]}, "height_over_the_clean_face's_outermost_heavy_atom_ang": 1.9, "binding_energy_eV": {"r²SCAN": 198.79, "RPBE": 198.87, "PBEsol": 198.92}, "shifts": [{"from": "free SiHCl3's Cl bonded to Si", "eV": {"r²SCAN": -2.77, "RPBE": -2.78, "PBEsol": -2.5}, "initial-state_part_in_r²SCAN_eV": 0.73, "final-state_part_in_r²SCAN_eV": -3.5}], "in_r²SCAN": {"bader_charge_without_and_with_the_hole_e": [-0.46, -0.02], "species'_gain_of_bader_electrons_with_the_hole": 0.62, "correction_for_the_hole's_images_already_included_eV": -0.01}}, {"line": "Cl 2p3/2", "atom": "Cl3", "which_is": "Cl in Cl2Si, bonded to Si, and to Ru of the surface", "atoms_like_it_with_itself": 1, "bond_lengths_ang": {"Si": [2.21], "surface Ru": [2.52]}, "height_over_the_clean_face's_outermost_heavy_atom_ang": 2.5, "binding_energy_eV": {"r²SCAN": 198.78, "RPBE": 198.8, "PBEsol": 198.81}, "shifts": [{"from": "free SiHCl3's Cl bonded to Si", "eV": {"r²SCAN": -2.77, "RPBE": -2.84, "PBEsol": -2.61}, "initial-state_part_in_r²SCAN_eV": 0.35, "final-state_part_in_r²SCAN_eV": -3.12}], "in_r²SCAN": {"bader_charge_without_and_with_the_hole_e": [-0.66, -0.08], "species'_gain_of_bader_electrons_with_the_hole": 0.74, "correction_for_the_hole's_images_already_included_eV": -0.02}}, {"line": "Cl 2p3/2", "atom": "Cl4", "which_is": "Cl in Cl2Si, bonded to Si", "atoms_like_it_with_itself": 1, "bond_lengths_ang": {"Si": [2.06]}, "height_over_the_clean_face's_outermost_heavy_atom_ang": 3.7, "binding_energy_eV": {"r²SCAN": 198.86, "RPBE": 198.88, "PBEsol": 198.84}, "shifts": [{"from": "free SiHCl3's Cl bonded to Si", "eV": {"r²SCAN": -2.69, "RPBE": -2.76, "PBEsol": -2.57}, "initial-state_part_in_r²SCAN_eV": -0.19, "final-state_part_in_r²SCAN_eV": -2.5}], "in_r²SCAN": {"bader_charge_without_and_with_the_hole_e": [-0.74, -0.07], "species'_gain_of_bader_electrons_with_the_hole": 0.83, "correction_for_the_hole's_images_already_included_eV": -0.09}}, {"line": "Ru 3d5/2", "atom": "Ru5", "which_is": "surface Ru bonded to H and 9 Ru, and to Si of the species", "atoms_like_it_with_itself": 1, "bond_lengths_ang": {"H": [1.79], "Ru": "2.64 to 2.77", "species Si": [2.34]}, "height_over_the_clean_face's_outermost_heavy_atom_ang": 0.1, "binding_energy_eV": {"r²SCAN": 279.65, "RPBE": 279.66, "PBEsol": 279.64}, "shifts": [{"from": "the substrate's own line", "eV": {"r²SCAN": -0.35, "RPBE": -0.34, "PBEsol": -0.36}, "initial-state_part_in_r²SCAN_eV": -0.38, "final-state_part_in_r²SCAN_eV": 0.03}], "in_r²SCAN": {"bader_charge_without_and_with_the_hole_e": [-0.22, -0.5], "correction_for_the_hole's_images_already_included_eV": 0.0}}, {"line": "Ru 3d5/2", "atom": "Ru6", "which_is": "surface Ru bonded to H and 9 Ru", "atoms_like_it_with_itself": 2, "bond_lengths_ang": {"H": [1.94], "Ru": "2.57 to 2.74"}, "height_over_the_clean_face's_outermost_heavy_atom_ang": 0.0, "binding_energy_eV": {"r²SCAN": 279.59, "RPBE": 279.61, "PBEsol": 279.62}, "shifts": [{"from": "the substrate's own line", "eV": {"r²SCAN": -0.4, "RPBE": -0.39, "PBEsol": -0.38}, "initial-state_part_in_r²SCAN_eV": -0.31, "final-state_part_in_r²SCAN_eV": -0.09}], "in_r²SCAN": {"bader_charge_without_and_with_the_hole_e": [0.03, -0.25], "correction_for_the_hole's_images_already_included_eV": 0.0}}, {"line": "Ru 3d5/2", "atom": "Ru7", "which_is": "surface Ru bonded to 9 Ru, and to Cl and Si of the species", "atoms_like_it_with_itself": 1, "bond_lengths_ang": {"Ru": "2.59 to 2.77", "species Cl": [2.52], "species Si": [2.91]}, "height_over_the_clean_face's_outermost_heavy_atom_ang": 0.0, "binding_energy_eV": {"r²SCAN": 279.77, "RPBE": 279.78, "PBEsol": 279.8}, "shifts": [{"from": "the substrate's own line", "eV": {"r²SCAN": -0.23, "RPBE": -0.21, "PBEsol": -0.19}, "initial-state_part_in_r²SCAN_eV": -0.18, "final-state_part_in_r²SCAN_eV": -0.05}], "in_r²SCAN": {"bader_charge_without_and_with_the_hole_e": [0.1, -0.18], "correction_for_the_hole's_images_already_included_eV": 0.0}}, {"line": "Ru 3d5/2", "atom": "Ru8", "which_is": "surface Ru bonded to 9 Ru, and to Cl of the species", "atoms_like_it_with_itself": 3, "bond_lengths_ang": {"Ru": "2.58 to 2.71", "species Cl": [2.48]}, "height_over_the_clean_face's_outermost_heavy_atom_ang": 0.0, "binding_energy_eV": {"r²SCAN": 279.74, "RPBE": 279.76, "PBEsol": 279.78}, "shifts": [{"from": "the substrate's own line", "eV": {"r²SCAN": -0.25, "RPBE": -0.24, "PBEsol": -0.22}, "initial-state_part_in_r²SCAN_eV": -0.2, "final-state_part_in_r²SCAN_eV": -0.05}], "in_r²SCAN": {"bader_charge_without_and_with_the_hole_e": [0.08, -0.2], "correction_for_the_hole's_images_already_included_eV": 0.0}}], "agreement_of_the_functionals": {"shifts_whose_sign_they_agree_on": 8, "shifts_whose_sign_they_disagree_on": 0, "their_mean_span": "0.15 eV, or 9% of the shifts' mean size"}, "clean_face's_top_atoms'_binding_energies_in_r²SCAN_eV": ["Ru bonded to 9 Ru, 0.0 Å deep: 279.65", "Ru bonded to 12 Ru, 2.0 Å deep: 280.16"], "structure": {"about": "In Å, with z along the outward normal. The atoms with lines are numbered, and the rest of the species and the slab's nearest atoms follow.", "cell_ang": [[10.788, 0.0, 0.0], [-5.394, 9.343, 0.0], [0.0, 0.0, 21.0]], "atoms": ["Si1 0.00 0.00 0.00", "Cl2 -0.76 -4.17 0.03", "Cl3 1.84 -1.03 0.65", "Cl4 -0.82 0.53 1.81", "Ru5 0.59 1.35 -1.82", "Ru6 -3.48 -5.70 -1.90", "Ru7 1.97 -1.06 -1.86", "Ru8 -2.10 -3.38 -1.90", "H 1.86 2.06 -0.79", "Ru -0.80 -1.05 -1.90", "Ru -0.75 -5.71 -1.90", "Ru 0.58 -3.40 -1.91", "Ru -4.80 -4.93 -3.97", "Ru -2.11 -4.93 -3.96", "Ru 1.95 -2.59 -3.94", "Ru 3.29 -0.26 -3.95", "Ru -3.46 -2.59 -3.96", "Ru -3.44 -7.26 -3.98", "Ru -0.76 -2.60 -3.99", "Ru 0.59 -0.26 -3.96", "Ru -0.76 2.07 -3.97", "Ru -0.76 3.64 -1.91", "Ru -4.82 -3.38 -1.92", "Ru 4.65 -1.03 -1.92", "Ru 3.32 -3.39 -1.91", "Ru -3.46 -1.03 -1.91", "Ru -2.12 1.31 -1.91", "Ru 3.32 1.30 -1.90"]}, "run_times": ["the ground state of a slab in VASP, in PBEsol and then RPBE and then r²SCAN (69 atoms): 1,056 s on 16 vCPUs (Intel Xeon).", "a core hole of a slab in VASP, in PBEsol and then RPBE and then r²SCAN, 8 runs (69 atoms): 1,168 to 2,347 s each on 16 vCPUs (AMD EPYC)."]}